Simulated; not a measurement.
{"material": "K on Ga₂AsP(110)", "family": "semiconductors under one contact", "design": {"semiconductor": "Ga2AsP", "face": "(110)", "contact": "K"}, "name": "K on Ga₂AsP(110)", "semiconductor": "Ga2AsP", "semiconductor_face": "(110)", "contact": "K", "contact_structure": "bcc", "contact_space_group": "Im-3m", "spin": "none, so any magnetic order is left out", "terminating_element": null, "segregated_element": null, "method": "Periodic cells of alternating semiconductor and contact, each with two interfaces and its own orientation of the contact, which takes the strain. The learned potential PET-MAD chose each cell's endings and arrangement. Our DFT code then relaxed all but the semiconductor's middle in r²SCAN (PAW, 480 eV). A barrier joins r²SCAN's Fermi level to the bulk's HSE06 band edges through the electrostatic potential in that middle, with spin–orbit coupling in the valence edge. It and the interface energy are means of the cell's two interfaces. The interface energy is against the bulk semiconductor and the strained contact, whose strain energy is the learned potential's, at the chemical potentials given, which are in the middle of any range that is left free, and against the pure element for any added atoms. That with no reservoir has each cell at the potentials that favour it least, of those that the two crystals allow with the difference between the two mixed elements held as given. A relaxation has settled once its forces are under 0.12 eV/Å and the next step promises under 0.03 eV, or once they are under 0.35 eV/Å and two steps have gained under 0.03 eV.", "check_against_measurements": {"summary": "The calculated electron barriers were compared with 84 published values, for cleanly laid metals and a few silicides on 16 semiconductors, and their difference between two semiconductors under one contact was 0.42 eV off (root mean square), or 0.38 eV without two partly finished cases. Diamond, SiC, GaN and ZnO were then set aside, as their barriers had been 0.6 to 1.2 eV off in separate checks of changing the contact, and on the other eleven it was 0.30 eV off, against 0.58 eV for predicting none, with barriers that were 0.16 eV too low on average, and nearly 0.4 eV on ZnS, ZnTe and CdTe. The difference between two contacts on one III–V crystal was worse than predicting none, and so was that between two nitrides or other such compounds on Si or Ge. On Ge, counting a later comparison, six of the seven contacts that were calculated under 0.35 eV measure 0.49 to 0.60. The ordered alloys, InAs, GaSb, AlSb, AlP, BP, BAs, BeTe, CdSe, the polar faces of CdS, compound contacts on any of these but Si and Ge, hole barriers, interface energies and the effect of changing the face are unchecked.", "properties": {"electron barrier": {"bar": "missed, with an error in a change of 0.42 eV, against a bar of 0.40 and 1.50 for predicting no change, once two partly finished cases are counted", "least_change_taken_as_resolved": "0.45 eV"}}, "failed": {"a barrier's change between two contacts on one III–V crystal": "an error in a change of 0.22 eV, against a bar of 0.40 and 0.17 for predicting no change", "a barrier's change between two nitrides or other such compounds on Si or Ge": "an error in a change of 0.36 eV, against a bar of 0.40 and 0.26 for predicting no change"}}, "notes": ["arsenic's chemical potential is against its layers as r²SCAN relaxed them, which lie much further apart than in grey arsenic", "every interface is clean and at 0 K; the search lets the outer 3 to 4 Å of each crystal mix, which for a reactive metal can take up most or all of the contact, as that may be only 11 Å thick", "the search is short and can miss the lowest arrangement, and the barriers have no image lowering or band bending", "the k-mesh is shifted to leave out the zone's centre, so states at a band's very edge aren't sampled; a negative barrier means that the Fermi level lies in the band, and its size is rough", "VASP supplied the band edges' small steps from the k-mesh to the true extrema, and the spin–orbit shift", "the two mixed elements' chemical potentials differ as the energies of formation of GaAs and GaP do, or as nearly as the contact allows", "Ga₂AsP is an ordered crystal, which stands for the alloy with equal parts"], "caution": "Some of these results are doubtful; see the notes after them.", "electron_barrier_eV": 1.09, "hole_barrier_eV": 0.72, "hse06_band_gap_eV": 1.81, "interface_energy_J_per_m2": -0.11, "interface_energy_with_no_reservoir_J_per_m2": -0.02, "values_are": "means over the cells", "cells_without_a_result": 0, "barrier_standard_error_eV": 0.27, "barrier_standard_error_is": "from these cells' scatter", "chemical_potentials_against_the_elements_eV": {"Ga": -0.44, "As": -0.44, "P": -0.59, "K": 0.0}, "cells": [{"contact_face": "(110)", "contact_strains_percent": [4.1, 4.1], "area_angstrom2": 43.7, "formula": "As13Ga24K12P13", "electron_barrier_eV": 1.63, "hole_barrier_eV": 0.17, "interface_energy_J_per_m2": -0.23, "k_mesh": [6, 4, 1], "largest_force_eV_per_angstrom": 0.074, "relaxation_settled": true, "thickest_mixed_layer_angstrom": 3.2, "contact_atoms": 12, "contact_atoms_over_3.6_angstrom_from_the_semiconductors": 1, "structure_from_the_learned_potential": {"lattice_angstrom": [[0.0, 5.561, 0.0], [-7.861, 0.0, 0.0], [3.728, -0.054, 38.955]], "species": ["P", "As", "K", "K", "K", "Ga", "P", "P", "Ga", "Ga", "Ga", "Ga", "As", "As", "Ga", "P", "Ga", "P", "As", "Ga", "As", "Ga", "Ga", "P", "Ga", "P", "As", "Ga", "As", "Ga", "Ga", "P", "Ga", "P", "As", "Ga", "As", "Ga", "Ga", "P", "Ga", "P", "As", "As", "Ga", "Ga", "Ga", "Ga", "P", "P", "Ga", "K", "K", "K", "As", "As", "K", "K", "K", "K", "K", "K"], "cartesian_positions_angstrom": [[-0.447, 4.148, -14.483], [-6.047, 4.157, -13.79], [-4.172, 1.452, -12.781], [-7.729, 1.389, -12.714], [-1.862, 3.998, -11.516], [-5.935, 4.203, -11.221], [-1.964, 1.248, -10.01], [-5.885, 1.76, -9.872], [-4.149, 5.608, -9.864], [-7.621, 5.631, -9.803], [-1.969, 2.652, -8.015], [-5.885, 2.794, -7.773], [-3.913, 4.196, -7.872], [-0.011, 4.183, -7.848], [-3.894, 0.046, -5.898], [-5.892, 1.365, -5.881], [-0.031, 0.052, -5.89], [-1.965, 1.424, -5.93], [-3.93, 4.171, -3.931], [-5.896, 2.732, -3.931], [0.0, 4.171, -3.931], [-1.965, 2.732, -3.931], [-3.93, 0.049, -1.965], [-5.896, 1.39, -1.965], [0.0, 0.049, -1.965], [-1.965, 1.39, -1.965], [-3.93, 4.171, 0.0], [-5.896, 2.732, 0.0], [0.0, 4.171, 0.0], [-1.965, 2.732, 0.0], [-3.93, 0.049, 1.965], [-5.896, 1.39, 1.965], [0.0, 0.049, 1.965], [-1.965, 1.39, 1.965], [-3.93, 4.171, 3.931], [-5.896, 2.732, 3.931], [0.0, 4.171, 3.931], [-1.965, 2.732, 3.931], [-3.969, 0.052, 5.888], [-5.903, 1.424, 5.93], [0.028, 0.046, 5.896], [-1.97, 1.364, 5.882], [-3.955, 4.179, 7.842], [-7.852, 4.188, 7.864], [-1.968, 2.792, 7.774], [-5.91, 2.647, 8.016], [-3.711, 5.614, 9.804], [-0.241, 5.587, 9.856], [-1.973, 1.752, 9.87], [-5.913, 1.243, 10.02], [-2.027, 4.168, 11.192], [-5.808, 3.999, 11.58], [-3.794, 1.366, 12.698], [-0.193, 1.418, 12.739], [-1.998, 4.125, 13.744], [-4.325, 4.089, 14.736], [-7.241, 4.152, 15.845], [-2.888, 1.306, 15.848], [-7.781, 1.342, 19.517], [-4.005, 4.094, 18.507], [-7.346, 4.133, 23.147], [-3.589, 1.316, 22.875]]}, "structure_relaxed_in_r2scan": {"lattice_angstrom": [[0.0, 5.561, 0.0], [-7.861, 0.0, 0.0], [3.666, -0.055, 38.873]], "species": ["P", "As", "K", "K", "K", "Ga", "P", "P", "Ga", "Ga", "Ga", "Ga", "As", "As", "Ga", "P", "Ga", "P", "As", "Ga", "As", "Ga", "Ga", "P", "Ga", "P", "As", "Ga", "As", "Ga", "Ga", "P", "Ga", "P", "As", "Ga", "As", "Ga", "Ga", "P", "Ga", "P", "As", "As", "Ga", "Ga", "Ga", "Ga", "P", "P", "Ga", "K", "K", "K", "As", "As", "K", "K", "K", "K", "K", "K"], "cartesian_positions_angstrom": [[-0.418, 4.134, -14.572], [-6.035, 4.156, -13.811], [-4.184, 1.446, -12.729], [-7.753, 1.386, -12.706], [-1.846, 3.993, -11.532], [-5.943, 4.174, -11.181], [-1.968, 1.239, -10.025], [-5.894, 1.773, -9.907], [-4.153, 5.619, -9.836], [-7.623, 5.645, -9.777], [-1.973, 2.635, -8.013], [-5.892, 2.792, -7.772], [-3.91, 4.184, -7.857], [-0.024, 4.176, -7.836], [-3.897, 0.055, -5.891], [-5.894, 1.362, -5.889], [-0.035, 0.058, -5.884], [-1.966, 1.427, -5.925], [-3.93, 4.171, -3.931], [-5.896, 2.732, -3.931], [0.0, 4.171, -3.931], [-1.965, 2.732, -3.931], [-3.93, 0.049, -1.965], [-5.896, 1.39, -1.965], [0.0, 0.049, -1.965], [-1.965, 1.39, -1.965], [-3.93, 4.171, 0.0], [-5.896, 2.732, 0.0], [0.0, 4.171, 0.0], [-1.965, 2.732, 0.0], [-3.93, 0.049, 1.965], [-5.896, 1.39, 1.965], [0.0, 0.049, 1.965], [-1.965, 1.39, 1.965], [-3.93, 4.171, 3.931], [-5.896, 2.732, 3.931], [0.0, 4.171, 3.931], [-1.965, 2.732, 3.931], [-3.969, 0.054, 5.883], [-5.902, 1.423, 5.929], [0.029, 0.052, 5.89], [-1.969, 1.358, 5.891], [-3.963, 4.168, 7.835], [-7.847, 4.176, 7.855], [-1.97, 2.783, 7.778], [-5.91, 2.628, 8.017], [-3.704, 5.628, 9.779], [-0.233, 5.602, 9.833], [-1.973, 1.76, 9.918], [-5.905, 1.231, 10.043], [-2.019, 4.156, 11.172], [-5.788, 3.995, 11.589], [-3.816, 1.37, 12.692], [-0.201, 1.425, 12.704], [-1.998, 4.13, 13.786], [-4.321, 4.097, 14.812], [-7.242, 4.164, 15.816], [-2.85, 1.316, 15.772], [-7.746, 1.355, 19.54], [-3.9, 4.096, 18.358], [-7.423, 4.148, 23.21], [-3.566, 1.296, 22.87]]}}, {"contact_face": "(100)", "contact_strains_percent": [4.1, -1.8], "area_angstrom2": 87.4, "formula": "As29Ga52K17P24", "electron_barrier_eV": 0.86, "hole_barrier_eV": 0.94, "interface_energy_J_per_m2": -0.08, "rough_electron_barriers_at_the_semiconductors_upper_and_lower_faces_from_the_field_in_its_middle_eV": [0.8, 0.93], "k_mesh": [4, 2, 1], "largest_force_eV_per_angstrom": 0.054, "relaxation_settled": true, "thickest_mixed_layer_angstrom": 1.5, "contact_atoms": 17, "contact_atoms_over_3.6_angstrom_from_the_semiconductors": 4, "structure_from_the_learned_potential": {"lattice_angstrom": [[-7.861, 0.0, 0.0], [-3.93, -11.122, 0.0], [1.398, 1.533, 37.457]], "species": ["K", "As", "K", "K", "As", "K", "K", "As", "Ga", "As", "As", "Ga", "Ga", "Ga", "P", "P", "Ga", "P", "P", "Ga", "Ga", "Ga", "Ga", "Ga", "Ga", "Ga", "As", "As", "As", "As", "Ga", "P", "Ga", "P", "Ga", "P", "Ga", "P", "As", "Ga", "As", "Ga", "As", "Ga", "As", "Ga", "Ga", "P", "Ga", "P", "Ga", "P", "Ga", "P", "As", "Ga", "As", "Ga", "As", "Ga", "As", "Ga", "Ga", "P", "Ga", "P", "Ga", "P", "Ga", "P", "As", "Ga", "As", "Ga", "As", "Ga", "As", "Ga", "Ga", "P", "Ga", "P", "Ga", "P", "Ga", "P", "As", "As", "As", "As", "Ga", "Ga", "Ga", "Ga", "Ga", "Ga", "P", "Ga", "Ga", "P", "P", "P", "Ga", "Ga", "Ga", "Ga", "As", "As", "K", "K", "As", "As", "K", "K", "K", "K", "K", "K", "K", "K", "K", "K"], "cartesian_positions_angstrom": [[-9.669, -6.588, -14.772], [-2.284, -3.488, -14.361], [-6.963, -3.096, -14.605], [-1.887, -0.117, -14.132], [-4.272, -8.251, -13.302], [-9.64, -10.195, -13.086], [-4.632, -5.097, -12.797], [-8.001, -6.825, -12.094], [-1.943, -2.852, -11.964], [-3.911, -1.318, -11.894], [-7.806, -1.351, -11.911], [-6.084, -8.278, -11.714], [-10.509, -7.583, -11.318], [-5.851, -2.444, -11.116], [-1.884, -4.135, -9.899], [-9.956, -9.561, -9.873], [-7.834, -5.558, -9.956], [-5.939, -9.694, -9.831], [-5.739, -4.36, -9.795], [-4.026, 0.133, -9.891], [-0.026, 0.079, -9.884], [-3.611, -5.746, -9.815], [-1.951, -2.785, -7.931], [-5.847, -2.865, -7.846], [-5.914, -8.368, -7.837], [-9.839, -8.408, -7.807], [-3.938, -1.342, -7.911], [-7.881, -6.945, -7.912], [-7.822, -1.387, -7.912], [-3.922, -6.962, -7.765], [-7.882, -5.523, -5.925], [-9.812, -9.758, -5.873], [-3.924, -5.481, -5.864], [-5.889, -9.747, -5.899], [-7.851, -11.094, -5.9], [-5.908, -4.18, -5.88], [-3.918, -11.098, -5.913], [-1.967, -4.135, -5.932], [-7.861, -6.951, -3.931], [-9.826, -8.391, -3.931], [-3.93, -6.951, -3.931], [-5.896, -8.391, -3.931], [-3.93, -1.39, -3.931], [-5.896, -2.83, -3.931], [-7.861, -1.39, -3.931], [-1.965, -2.83, -3.931], [-7.861, -5.512, -1.965], [-9.826, -9.732, -1.965], [-3.93, -5.512, -1.965], [-5.896, -9.732, -1.965], [-7.861, -11.073, -1.965], [-5.896, -4.171, -1.965], [-3.93, -11.073, -1.965], [-1.965, -4.171, -1.965], [-7.861, -6.951, 0.0], [-9.826, -8.391, 0.0], [-3.93, -6.951, 0.0], [-5.896, -8.391, 0.0], [-3.93, -1.39, 0.0], [-5.896, -2.83, 0.0], [-7.861, -1.39, 0.0], [-1.965, -2.83, 0.0], [-7.861, -5.512, 1.965], [-9.826, -9.732, 1.965], [-3.93, -5.512, 1.965], [-5.896, -9.732, 1.965], [-7.861, -11.073, 1.965], [-5.896, -4.171, 1.965], [-3.93, -11.073, 1.965], [-1.965, -4.171, 1.965], [-7.861, -6.951, 3.931], [-9.826, -8.391, 3.931], [-3.93, -6.951, 3.931], [-5.896, -8.391, 3.931], [-3.93, -1.39, 3.931], [-5.896, -2.83, 3.931], [-7.861, -1.39, 3.931], [-1.965, -2.83, 3.931], [-7.854, -5.544, 5.929], [-9.848, -9.741, 5.915], [-3.904, -5.514, 5.881], [-5.919, -9.733, 5.88], [-7.881, -11.062, 5.868], [-5.889, -4.181, 5.904], [-3.962, -11.091, 5.923], [-1.944, -4.186, 5.876], [-3.891, -6.967, 7.826], [-3.929, -1.349, 7.831], [-7.924, -1.39, 7.924], [-7.856, -6.941, 7.958], [-5.849, -8.376, 7.815], [-5.936, -2.762, 7.814], [-2.037, -2.874, 7.833], [-9.775, -8.444, 7.916], [-4.208, -5.659, 9.845], [-3.584, -0.089, 9.903], [-6.033, -4.118, 9.778], [-7.793, 0.001, 9.956], [-8.014, -5.469, 9.952], [-5.665, -9.566, 9.845], [-2.261, -4.156, 9.857], [-9.636, -9.89, 9.938], [-2.703, -2.102, 11.245], [-5.128, -7.561, 11.255], [-6.118, -2.739, 11.676], [-9.651, -8.326, 11.698], [-8.177, -1.439, 12.009], [-7.648, -6.906, 12.035], [-2.327, -5.101, 12.743], [-6.351, -10.183, 12.852], [-4.282, -2.558, 13.256], [-3.633, -8.17, 13.302], [-6.137, 0.03, 13.877], [-5.579, -5.482, 14.144], [-1.533, -2.184, 15.087], [-8.897, -7.538, 15.224], [-4.657, -8.803, 16.993], [-8.325, -5.055, 18.4], [-5.038, -2.318, 17.514], [-1.322, -1.236, 20.1], [-8.587, -9.25, 19.564], [-4.259, -6.019, 21.149]]}, "structure_relaxed_in_r2scan": {"lattice_angstrom": [[-7.861, 0.0, 0.0], [-3.93, -11.122, 0.0], [1.341, 1.605, 37.546]], "species": ["K", "As", "K", "K", "As", "K", "K", "As", "Ga", "As", "As", "Ga", "Ga", "Ga", "P", "P", "Ga", "P", "P", "Ga", "Ga", "Ga", "Ga", "Ga", "Ga", "Ga", "As", "As", "As", "As", "Ga", "P", "Ga", "P", "Ga", "P", "Ga", "P", "As", "Ga", "As", "Ga", "As", "Ga", "As", "Ga", "Ga", "P", "Ga", "P", "Ga", "P", "Ga", "P", "As", "Ga", "As", "Ga", "As", "Ga", "As", "Ga", "Ga", "P", "Ga", "P", "Ga", "P", "Ga", "P", "As", "Ga", "As", "Ga", "As", "Ga", "As", "Ga", "Ga", "P", "Ga", "P", "Ga", "P", "Ga", "P", "As", "As", "As", "As", "Ga", "Ga", "Ga", "Ga", "Ga", "Ga", "P", "Ga", "Ga", "P", "P", "P", "Ga", "Ga", "Ga", "Ga", "As", "As", "K", "K", "As", "As", "K", "K", "K", "K", "K", "K", "K", "K", "K", "K"], "cartesian_positions_angstrom": [[-9.64, -6.589, -14.807], [-2.246, -3.484, -14.314], [-6.941, -3.028, -14.692], [-1.888, -0.106, -14.191], [-4.283, -8.216, -13.242], [-9.657, -10.224, -13.185], [-4.67, -5.055, -12.842], [-8.052, -6.877, -12.061], [-1.93, -2.858, -11.968], [-3.893, -1.314, -11.9], [-7.806, -1.351, -11.905], [-6.1, -8.292, -11.688], [-10.514, -7.62, -11.301], [-5.838, -2.434, -11.116], [-1.873, -4.129, -9.895], [-9.949, -9.576, -9.857], [-7.833, -5.556, -9.96], [-5.938, -9.705, -9.805], [-5.729, -4.368, -9.806], [-4.032, 0.13, -9.894], [-0.022, 0.077, -9.883], [-3.594, -5.746, -9.832], [-1.943, -2.8, -7.926], [-5.848, -2.878, -7.856], [-5.918, -8.372, -7.824], [-9.84, -8.413, -7.798], [-3.933, -1.357, -7.913], [-7.884, -6.944, -7.91], [-7.821, -1.392, -7.908], [-3.926, -6.962, -7.763], [-7.878, -5.519, -5.925], [-9.808, -9.759, -5.863], [-3.919, -5.481, -5.865], [-5.886, -9.748, -5.888], [-7.848, -11.096, -5.905], [-5.903, -4.181, -5.881], [-3.914, -11.096, -5.914], [-1.961, -4.138, -5.923], [-7.861, -6.951, -3.931], [-9.826, -8.391, -3.931], [-3.93, -6.951, -3.931], [-5.896, -8.391, -3.931], [-3.93, -1.39, -3.931], [-5.896, -2.83, -3.931], [-7.861, -1.39, -3.931], [-1.965, -2.83, -3.931], [-7.861, -5.512, -1.965], [-9.826, -9.732, -1.965], [-3.93, -5.512, -1.965], [-5.896, -9.732, -1.965], [-7.861, -11.073, -1.965], [-5.896, -4.171, -1.965], [-3.93, -11.073, -1.965], [-1.965, -4.171, -1.965], [-7.861, -6.951, 0.0], [-9.826, -8.391, 0.0], [-3.93, -6.951, 0.0], [-5.896, -8.391, 0.0], [-3.93, -1.39, 0.0], [-5.896, -2.83, 0.0], [-7.861, -1.39, 0.0], [-1.965, -2.83, 0.0], [-7.861, -5.512, 1.965], [-9.826, -9.732, 1.965], [-3.93, -5.512, 1.965], [-5.896, -9.732, 1.965], [-7.861, -11.073, 1.965], [-5.896, -4.171, 1.965], [-3.93, -11.073, 1.965], [-1.965, -4.171, 1.965], [-7.861, -6.951, 3.931], [-9.826, -8.391, 3.931], [-3.93, -6.951, 3.931], [-5.896, -8.391, 3.931], [-3.93, -1.39, 3.931], [-5.896, -2.83, 3.931], [-7.861, -1.39, 3.931], [-1.965, -2.83, 3.931], [-7.851, -5.545, 5.932], [-9.844, -9.74, 5.911], [-3.904, -5.518, 5.888], [-5.914, -9.734, 5.874], [-7.879, -11.061, 5.869], [-5.887, -4.182, 5.894], [-3.957, -11.087, 5.926], [-1.944, -4.19, 5.869], [-3.878, -6.972, 7.828], [-3.937, -1.364, 7.814], [-7.932, -1.381, 7.929], [-7.851, -6.942, 7.957], [-5.846, -8.386, 7.819], [-5.95, -2.766, 7.805], [-2.037, -2.888, 7.829], [-9.763, -8.457, 7.923], [-4.213, -5.66, 9.867], [-3.566, -0.109, 9.901], [-6.034, -4.111, 9.759], [-7.783, 0.02, 9.972], [-8.003, -5.466, 9.952], [-5.672, -9.571, 9.856], [-2.245, -4.173, 9.849], [-9.615, -9.9, 9.929], [-2.671, -2.125, 11.209], [-5.16, -7.559, 11.269], [-6.126, -2.724, 11.648], [-9.628, -8.325, 11.687], [-8.189, -1.451, 12.005], [-7.615, -6.895, 12.02], [-2.258, -5.062, 12.804], [-6.354, -10.192, 12.922], [-4.273, -2.481, 13.164], [-3.635, -8.129, 13.244], [-6.191, 0.019, 13.996], [-5.586, -5.456, 14.192], [-1.58, -2.113, 15.132], [-8.896, -7.578, 15.204], [-4.686, -8.751, 16.996], [-8.336, -5.087, 18.415], [-5.036, -2.327, 17.524], [-1.296, -1.196, 20.191], [-8.582, -9.256, 19.549], [-4.261, -6.065, 21.162]]}}, {"contact_face": "(100)", "contact_strains_percent": [4.1, -1.9], "area_angstrom2": 87.4, "formula": "As28Ga50K19P24", "electron_barrier_eV": 0.77, "hole_barrier_eV": 1.04, "interface_energy_J_per_m2": -0.03, "rough_electron_barriers_at_the_semiconductors_upper_and_lower_faces_from_the_field_in_its_middle_eV": [0.51, 1.03], "k_mesh": [6, 2, 1], "largest_force_eV_per_angstrom": 0.102, "relaxation_settled": true, "thickest_mixed_layer_angstrom": 2.2, "contact_atoms": 19, "contact_atoms_over_3.6_angstrom_from_the_semiconductors": 6, "structure_from_the_learned_potential": {"lattice_angstrom": [[0.0, 5.561, 0.0], [-15.722, 0.0, 0.0], [6.22, -2.249, 38.586]], "species": ["K", "K", "K", "K", "K", "As", "As", "K", "K", "As", "As", "Ga", "Ga", "Ga", "Ga", "P", "P", "Ga", "Ga", "P", "P", "Ga", "Ga", "Ga", "Ga", "Ga", "Ga", "As", "As", "As", "As", "Ga", "P", "Ga", "P", "Ga", "P", "Ga", "P", "As", "Ga", "As", "Ga", "As", "Ga", "As", "Ga", "Ga", "P", "Ga", "P", "Ga", "P", "Ga", "P", "As", "Ga", "As", "Ga", "As", "Ga", "As", "Ga", "Ga", "P", "Ga", "P", "Ga", "P", "Ga", "P", "As", "Ga", "As", "Ga", "As", "Ga", "As", "Ga", "Ga", "P", "Ga", "P", "Ga", "P", "Ga", "P", "As", "As", "As", "As", "Ga", "Ga", "Ga", "Ga", "Ga", "Ga", "P", "P", "Ga", "Ga", "P", "P", "K", "Ga", "Ga", "As", "As", "As", "K", "K", "K", "As", "K", "K", "K", "K", "K", "K", "K", "K"], "cartesian_positions_angstrom": [[-11.573, 3.194, -16.512], [-0.91, 3.308, -15.56], [-6.458, 3.404, -15.289], [-9.795, 0.269, -13.727], [-2.129, 0.315, -13.31], [-3.688, 3.113, -13.306], [-11.518, 3.087, -13.245], [-13.49, 0.607, -13.144], [-5.593, 0.642, -12.865], [-15.554, 4.152, -12.02], [-7.667, 4.144, -12.003], [-9.756, 2.913, -11.607], [-1.956, 2.995, -11.563], [-5.216, 3.483, -11.202], [-13.079, 3.479, -11.23], [-9.935, 1.281, -9.914], [-2.081, 1.31, -9.905], [-15.684, 5.683, -10.001], [-7.825, 5.664, -9.974], [-13.694, 1.532, -9.843], [-5.817, 1.522, -9.812], [-12.033, 5.403, -9.884], [-4.135, 5.4, -9.844], [-9.832, 2.703, -7.909], [-1.959, 2.717, -7.893], [-13.751, 2.75, -7.812], [-5.891, 2.752, -7.79], [0.005, 4.209, -7.975], [-7.859, 4.194, -7.962], [-11.777, 4.173, -7.809], [-3.913, 4.169, -7.782], [-11.776, 0.067, -5.874], [-13.77, 1.376, -5.887], [-7.875, 0.014, -5.926], [-9.808, 1.397, -5.912], [-3.912, 0.078, -5.861], [-5.912, 1.37, -5.878], [-0.004, 0.014, -5.928], [-1.94, 1.398, -5.909], [-11.791, 4.171, -3.931], [-13.756, 2.732, -3.931], [-7.861, 4.171, -3.931], [-9.826, 2.732, -3.931], [-3.93, 4.171, -3.931], [-5.896, 2.732, -3.931], [0.0, 4.171, -3.931], [-1.965, 2.732, -3.931], [-11.791, 0.049, -1.965], [-13.756, 1.39, -1.965], [-7.861, 0.049, -1.965], [-9.826, 1.39, -1.965], [-3.93, 0.049, -1.965], [-5.896, 1.39, -1.965], [0.0, 0.049, -1.965], [-1.965, 1.39, -1.965], [-11.791, 4.171, 0.0], [-13.756, 2.732, 0.0], [-7.861, 4.171, 0.0], [-9.826, 2.732, 0.0], [-3.93, 4.171, 0.0], [-5.896, 2.732, 0.0], [0.0, 4.171, 0.0], [-1.965, 2.732, 0.0], [-11.791, 0.049, 1.965], [-13.756, 1.39, 1.965], [-7.861, 0.049, 1.965], [-9.826, 1.39, 1.965], [-3.93, 0.049, 1.965], [-5.896, 1.39, 1.965], [0.0, 0.049, 1.965], [-1.965, 1.39, 1.965], [-11.791, 4.171, 3.931], [-13.756, 2.732, 3.931], [-7.861, 4.171, 3.931], [-9.826, 2.732, 3.931], [-3.93, 4.171, 3.931], [-5.896, 2.732, 3.931], [0.0, 4.171, 3.931], [-1.965, 2.732, 3.931], [-11.804, 0.039, 5.913], [-13.761, 1.398, 5.898], [-7.876, 0.026, 5.907], [-9.836, 1.375, 5.884], [-3.931, 0.062, 5.854], [-5.91, 1.378, 5.884], [0.012, 0.032, 5.92], [-1.953, 1.384, 5.888], [-3.925, 4.102, 7.798], [-7.896, 4.152, 7.899], [-11.798, 4.187, 7.916], [-15.709, 4.21, 7.949], [-13.756, 2.747, 7.854], [-9.864, 2.699, 7.84], [-5.967, 2.7, 7.846], [-1.887, 2.732, 7.841], [-3.873, 0.48, 9.187], [-7.8, 5.543, 9.906], [-13.812, 1.417, 9.807], [-9.805, 1.318, 9.813], [-0.05, 5.648, 9.953], [-11.875, 5.554, 9.963], [-5.865, 1.406, 9.86], [-1.99, 1.546, 9.912], [-4.388, 3.786, 11.232], [-9.734, 3.16, 11.242], [-13.953, 2.719, 11.767], [-11.828, 4.035, 12.008], [-7.846, 4.326, 12.099], [-15.635, 4.641, 12.223], [-6.603, 1.481, 12.979], [-1.689, 1.898, 13.122], [-11.022, 1.083, 13.378], [-14.45, 0.886, 13.524], [-13.492, 3.729, 14.918], [-8.516, 4.085, 15.41], [-0.062, 0.901, 16.94], [-11.028, 1.153, 18.102], [-5.031, 1.184, 17.247], [-2.315, 3.792, 19.965], [-13.51, 3.932, 20.559], [-8.087, 3.829, 20.04]]}, "structure_relaxed_in_r2scan": {"lattice_angstrom": [[0.0, 5.561, 0.0], [-15.722, 0.0, 0.0], [6.25, -2.288, 38.702]], "species": ["K", "K", "K", "K", "K", "As", "As", "K", "K", "As", "As", "Ga", "Ga", "Ga", "Ga", "P", "P", "Ga", "Ga", "P", "P", "Ga", "Ga", "Ga", "Ga", "Ga", "Ga", "As", "As", "As", "As", "Ga", "P", "Ga", "P", "Ga", "P", "Ga", "P", "As", "Ga", "As", "Ga", "As", "Ga", "As", "Ga", "Ga", "P", "Ga", "P", "Ga", "P", "Ga", "P", "As", "Ga", "As", "Ga", "As", "Ga", "As", "Ga", "Ga", "P", "Ga", "P", "Ga", "P", "Ga", "P", "As", "Ga", "As", "Ga", "As", "Ga", "As", "Ga", "Ga", "P", "Ga", "P", "Ga", "P", "Ga", "P", "As", "As", "As", "As", "Ga", "Ga", "Ga", "Ga", "Ga", "Ga", "P", "P", "Ga", "Ga", "P", "P", "K", "Ga", "Ga", "As", "As", "As", "K", "K", "K", "As", "K", "K", "K", "K", "K", "K", "K", "K"], "cartesian_positions_angstrom": [[-11.555, 3.216, -16.484], [-0.954, 3.34, -15.485], [-6.448, 3.432, -15.35], [-9.744, 0.284, -13.776], [-2.089, 0.408, -13.241], [-3.736, 3.172, -13.308], [-11.526, 3.125, -13.198], [-13.506, 0.61, -13.203], [-5.609, 0.631, -12.945], [-15.563, 4.15, -11.967], [-7.665, 4.127, -11.958], [-9.765, 2.92, -11.571], [-2.097, 3.169, -11.435], [-5.216, 3.458, -11.227], [-13.123, 3.484, -11.237], [-9.92, 1.27, -9.884], [-2.06, 1.33, -9.886], [-15.678, 5.701, -9.999], [-7.807, 5.661, -9.968], [-13.693, 1.54, -9.836], [-5.786, 1.487, -9.827], [-12.03, 5.411, -9.892], [-4.05, 5.37, -9.858], [-9.83, 2.694, -7.908], [-1.954, 2.703, -7.888], [-13.762, 2.752, -7.81], [-5.884, 2.73, -7.806], [-0.003, 4.218, -7.958], [-7.856, 4.182, -7.952], [-11.777, 4.165, -7.807], [-3.91, 4.15, -7.767], [-11.779, 0.065, -5.886], [-13.77, 1.378, -5.88], [-7.876, 0.014, -5.932], [-9.812, 1.394, -5.902], [-3.916, 0.073, -5.872], [-5.914, 1.367, -5.875], [-0.01, 0.022, -5.93], [-1.947, 1.395, -5.892], [-11.791, 4.171, -3.931], [-13.756, 2.732, -3.931], [-7.861, 4.171, -3.931], [-9.826, 2.732, -3.931], [-3.93, 4.171, -3.931], [-5.896, 2.732, -3.931], [0.0, 4.171, -3.931], [-1.965, 2.732, -3.931], [-11.791, 0.049, -1.965], [-13.756, 1.39, -1.965], [-7.861, 0.049, -1.965], [-9.826, 1.39, -1.965], [-3.93, 0.049, -1.965], [-5.896, 1.39, -1.965], [0.0, 0.049, -1.965], [-1.965, 1.39, -1.965], [-11.791, 4.171, 0.0], [-13.756, 2.732, 0.0], [-7.861, 4.171, 0.0], [-9.826, 2.732, 0.0], [-3.93, 4.171, 0.0], [-5.896, 2.732, 0.0], [0.0, 4.171, 0.0], [-1.965, 2.732, 0.0], [-11.791, 0.049, 1.965], [-13.756, 1.39, 1.965], [-7.861, 0.049, 1.965], [-9.826, 1.39, 1.965], [-3.93, 0.049, 1.965], [-5.896, 1.39, 1.965], [0.0, 0.049, 1.965], [-1.965, 1.39, 1.965], [-11.791, 4.171, 3.931], [-13.756, 2.732, 3.931], [-7.861, 4.171, 3.931], [-9.826, 2.732, 3.931], [-3.93, 4.171, 3.931], [-5.896, 2.732, 3.931], [0.0, 4.171, 3.931], [-1.965, 2.732, 3.931], [-11.808, 0.038, 5.911], [-13.764, 1.397, 5.889], [-7.873, 0.029, 5.912], [-9.838, 1.373, 5.876], [-3.934, 0.062, 5.865], [-5.909, 1.381, 5.887], [0.001, 0.038, 5.919], [-1.962, 1.391, 5.894], [-3.934, 4.101, 7.81], [-7.906, 4.151, 7.89], [-11.804, 4.188, 7.903], [-15.713, 4.21, 7.934], [-13.761, 2.742, 7.846], [-9.874, 2.696, 7.835], [-5.972, 2.702, 7.857], [-1.898, 2.73, 7.858], [-3.884, 0.48, 9.21], [-7.807, 5.539, 9.906], [-13.815, 1.419, 9.784], [-9.815, 1.319, 9.794], [-0.048, 5.65, 9.94], [-11.881, 5.565, 9.958], [-5.883, 1.414, 9.864], [-1.99, 1.541, 9.91], [-4.414, 3.793, 11.303], [-9.759, 3.173, 11.215], [-13.964, 2.721, 11.75], [-11.854, 4.044, 11.964], [-7.891, 4.347, 12.074], [-15.61, 4.651, 12.195], [-6.595, 1.478, 13.042], [-1.703, 1.934, 13.153], [-11.012, 1.075, 13.415], [-14.44, 0.928, 13.462], [-13.509, 3.751, 14.92], [-8.475, 4.115, 15.43], [-0.12, 0.862, 16.859], [-11.074, 1.154, 18.093], [-4.919, 1.162, 17.253], [-2.259, 3.809, 19.975], [-13.481, 3.926, 20.559], [-8.116, 3.834, 20.072]]}}], "notes_on_the_results": {"notes": ["in cell 1 the two interfaces together are rich in the semiconductor's anions, as the search could choose among a face's endings and add atoms; a real contact with fewer to draw on could have another barrier", "in 2 of its 3 cells the two crystals have mixed, so the interface isn't abrupt: the barrier there is that of the mixed layer found, and not of the contact's own crystal and face, and the interface energy includes the heat of that reaction, as far as this thin cell and short search let it go", "the search could add or remove atoms at the chemical potentials given, as if from a reservoir, and the interface energy includes what that gained; had the two crystals been their only source, with pure elements left over or the alloy's proportions shifted, the same cells would give −0.02 J/m², or less if those elements reacted in turn", "in cell 2 the thin contact has sheared, changed its structure or lost its order, as most atoms in its middle have left its crystal's sites, and the interface energy includes what that gained"]}, "run_times": ["structure search with the learned potential PET-MAD, 3 runs (62 to 122 atoms): 211 to 527 s each on 16 vCPUs (AMD EPYC, Intel Xeon).", "r²SCAN relaxation in our DFT code, 3 runs (62 to 122 atoms): 44 to 207 s each on 16 vCPUs (AMD EPYC).", "r²SCAN single point in our DFT code (62 atoms): 237 s on 16 vCPUs (AMD EPYC).", "r²SCAN single point in our DFT code, 2 runs (121 to 122 atoms): 170 to 172 s each on 16 vCPUs (AMD EPYC)."]}